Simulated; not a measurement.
{"material": "CuPd(110) on RuO₂(101) (rutile structure)", "family": "metal films on metallic oxides", "design": {"metal": "CuPd(110)", "substrate": "RuO2(101)"}, "interface": "CuPd(110) on RuO₂(101) (rutile structure)", "metal_structure": "caesium chloride", "model": "A clean film on a clean face, at 0 K. It is strained to a common cell with at least six of its atoms to a layer, and never to a smaller one or a multiple of that, even where the two lattices match, so it usually meets the face at many different sites. The work of adhesion is the work to part them, or twice the metal's surface energy if that is less. The contact angle follows from it by the Young–Dupré equation.", "method": "r²SCAN+rVV10 with PAW at 450 eV, in the DFT code. The learned potential PET-MAD searched for the face's reconstruction and the film's placing, and DFT relaxed the lowest that it found, with the ceramic's lower half held and the film's outer layers rigid. There is no dipole correction. Each material's crystal and surface energy, and an insulator's band edges, were calculated once beforehand, and aren't among this design's timed runs.", "check_against_measurements": {"summary": "No measurement of wetting was found for these crystals, so the values are unchecked. On insulating oxides and halides, the same method's changes were 0.73 J/m² off, against 0.84 for predicting none.", "properties": {}}, "known_limit": "There is no Hubbard U, and no spin unless the metal is a magnet, so the oxide's metal ions at the cut face may be poorly described.", "warnings": ["The film is perfectly ordered, and none of its elements is let gather at a face. Its contact angle is only formal."], "work_of_adhesion_J_per_m2": 1.9, "work_to_part_J_per_m2": 1.9, "work_to_part_before_sides_relax_J_per_m2": 2.28, "work_to_part_by_PET_MAD_J_per_m2": 1.41, "given_back_as_sides_relax_J_per_m2": {"film": 0.09, "ceramic": 0.29}, "contact_angle_degrees": 92, "metal_surface_energy_J_per_m2": 1.95, "ceramic_surface_energy_mean_of_both_faces_J_per_m2": 1.82, "first_layer_above_highest_ceramic_atom_angstrom": 1.71, "first_layer_to_nearest_ceramic_atom": {"Cu–O": {"least_angstrom": 1.89, "mean_angstrom": 2.23, "film_atoms": 8, "film_atoms_near_the_least": 5, "near_means_within_angstrom": 0.35}, "Cu–Ru": {"least_angstrom": 2.66, "mean_angstrom": 2.84, "film_atoms": 8, "film_atoms_near_the_least": 7, "near_means_within_angstrom": 0.35}, "Pd–O": {"least_angstrom": 2.02, "mean_angstrom": 2.37, "film_atoms": 8, "film_atoms_near_the_least": 5, "near_means_within_angstrom": 0.35}, "Pd–Ru": {"least_angstrom": 2.71, "mean_angstrom": 2.88, "film_atoms": 8, "film_atoms_near_the_least": 7, "near_means_within_angstrom": 0.35}}, "in_the_top_angstrom_of_a_cell_of_the_bare_face": "2 O and 2 Ru", "area_angstrom2": 97.2, "film_principal_strains": [0.0127, -0.0357], "angle_as_laid_between_film_shortest_in_plane_bond_and_face_shortest_repeat_degrees": 41.0, "k_mesh": [4, 2, 1], "crystals": ["RuO₂ is indexed in P42/mnm, with a = 4.467 Å, c = 3.104 Å, as DFT relaxed it. It started from the Crystallography Open Database's entry 9007541, which PET-MAD relaxed first.", "CuPd is indexed in Pm-3m, with a = 2.966 Å, as DFT relaxed it. It started from the Crystallography Open Database's entry 9008813, which PET-MAD relaxed first."], "structure_relaxed_by_PET_MAD": {"cell_angstrom": [[-5.439, 4.467, 0.0], [-10.879, -8.934, 0.0], [0.0, 0.0, 28.282]], "elements": ["O", "O", "O", "O", "O", "O", "O", "O", "Ru", "Ru", "Ru", "Ru", "Ru", "Ru", "Ru", "Ru", "O", "O", "O", "O", "O", "O", "O", "O", "O", "O", "O", "O", "O", "O", "O", "O", "Ru", "Ru", "Ru", "Ru", "Ru", "Ru", "Ru", "Ru", "O", "O", "O", "O", "O", "O", "O", "O", "O", "O", "O", "O", "O", "O", "O", "O", "Ru", "Ru", "Ru", "Ru", "Ru", "Ru", "Ru", "Ru", "O", "O", "O", "O", "O", "O", "O", "O", "O", "O", "O", "O", "O", "O", "O", "O", "Ru", "Ru", "Ru", "Ru", "Ru", "Ru", "Ru", "Ru", "O", "O", "O", "O", "O", "O", "O", "O", "Pd", "Pd", "Pd", "Pd", "Pd", "Pd", "Pd", "Pd", "Cu", "Cu", "Cu", "Cu", "Cu", "Cu", "Cu", "Cu", "Pd", "Pd", "Pd", "Pd", "Pd", "Pd", "Pd", "Pd", "Cu", "Cu", "Cu", "Cu", "Cu", "Cu", "Cu", "Cu", "Pd", "Pd", "Pd", "Pd", "Pd", "Pd", "Pd", "Pd", "Cu", "Cu", "Cu", "Cu", "Cu", "Cu", "Cu", "Cu", "Pd", "Pd", "Pd", "Pd", "Pd", "Pd", "Pd", "Pd", "Cu", "Cu", "Cu", "Cu", "Cu", "Cu", "Cu", "Cu"], "positions_angstrom": [[-10.154, -1.296, 5.501], [-10.154, -5.763, 5.501], [-4.715, 3.171, 5.501], [-4.715, -1.296, 5.501], [-7.435, -0.942, 5.5], [-7.435, -5.409, 5.5], [-12.875, -5.409, 5.5], [-1.996, -0.942, 5.5], [-8.929, -4.586, 6.234], [-14.368, -4.586, 6.234], [-3.49, -0.119, 6.234], [-8.929, -0.119, 6.234], [-6.209, -2.117, 6.234], [-11.649, -2.117, 6.234], [-11.649, -6.584, 6.234], [-6.209, 2.35, 6.234], [-7.848, -3.133, 6.985], [-13.288, -3.133, 6.985], [-2.409, 1.334, 6.985], [-7.848, 1.334, 6.985], [-10.568, -3.57, 6.985], [-10.568, -8.037, 6.985], [-5.129, 0.897, 6.985], [-5.129, -3.57, 6.985], [-6.439, -1.361, 7.987], [-11.878, -1.361, 7.987], [-11.878, -5.828, 7.987], [-6.439, 3.106, 7.987], [-9.158, -0.874, 7.987], [-9.158, -5.341, 7.987], [-14.598, -5.341, 7.987], [-3.719, -0.874, 7.987], [-10.75, -4.45, 8.744], [-16.19, -4.45, 8.744], [-5.311, 0.017, 8.744], [-10.75, 0.017, 8.744], [-8.031, -2.252, 8.743], [-13.47, -2.252, 8.743], [-13.47, -6.719, 8.743], [-8.031, 2.215, 8.743], [-9.632, -3.103, 9.532], [-9.632, -7.57, 9.532], [-4.193, 1.364, 9.532], [-4.193, -3.103, 9.532], [-6.912, -3.598, 9.532], [-12.352, -3.598, 9.532], [-1.473, 0.869, 9.532], [-6.912, 0.869, 9.532], [-8.196, -1.383, 10.532], [-8.202, -5.852, 10.523], [-13.644, -5.853, 10.522], [-2.758, -1.389, 10.526], [-5.478, -0.848, 10.524], [-10.919, -0.854, 10.526], [-10.928, -5.314, 10.523], [-5.478, 3.61, 10.526], [-7.088, -4.471, 11.31], [-12.542, -4.468, 11.309], [-1.643, -0.014, 11.314], [-7.082, 0.002, 11.325], [-9.804, -2.237, 11.316], [-9.815, -6.69, 11.309], [-4.365, 2.232, 11.323], [-4.368, -2.229, 11.313], [-5.991, -3.059, 12.043], [-11.425, -3.082, 12.075], [-11.422, -7.532, 12.069], [-5.966, 1.387, 12.097], [-8.7, -3.632, 12.067], [-14.162, -3.63, 12.062], [-3.253, 0.828, 12.078], [-8.685, 0.842, 12.084], [-9.968, -1.402, 13.099], [-9.985, -5.831, 13.086], [-4.535, 3.092, 13.094], [-4.546, -1.372, 13.085], [-7.256, -0.84, 13.117], [-7.256, -5.335, 13.082], [-12.731, -5.32, 13.073], [-1.802, -0.884, 13.08], [-8.858, -4.478, 13.858], [-14.334, -4.432, 13.864], [-3.411, -0.016, 13.861], [-8.898, 0.016, 13.864], [-6.175, -2.245, 13.852], [-11.584, -2.254, 13.858], [-11.619, -6.7, 13.838], [-6.133, 2.218, 13.894], [-7.698, -3.136, 14.565], [-13.165, -3.104, 14.543], [-2.231, 1.33, 14.571], [-7.759, 1.423, 14.652], [-10.457, -3.631, 14.637], [-10.466, -8.04, 14.596], [-4.944, 0.86, 14.599], [-5.012, -3.609, 14.468], [-22.823, -3.033, 16.547], [-18.659, -1.96, 16.339], [-26.206, -6.976, 16.413], [-22.075, -5.892, 16.44], [-17.993, -4.711, 16.379], [-30.012, -8.116, 16.481], [-25.365, -9.809, 16.479], [-21.31, -8.618, 16.42], [-24.434, -5.12, 16.367], [-20.469, -3.92, 16.374], [-27.708, -9.17, 16.036], [-23.77, -7.825, 16.434], [-19.689, -6.535, 16.089], [-21.029, -1.094, 16.308], [-27.026, -11.744, 16.346], [-28.459, -6.013, 16.432], [-24.82, -3.612, 18.499], [-20.762, -2.522, 18.515], [-28.187, -7.581, 18.524], [-24.149, -6.424, 18.553], [-20.056, -5.324, 18.477], [-15.955, -4.193, 18.517], [-27.526, -10.34, 18.447], [-23.45, -9.216, 18.579], [-22.439, -4.492, 18.584], [-18.363, -3.351, 18.54], [-25.821, -8.383, 18.558], [-21.767, -7.275, 18.571], [-23.12, -1.618, 18.572], [-29.912, -9.552, 18.542], [-25.139, -11.207, 18.589], [-26.514, -5.582, 18.532], [-22.8, -3.089, 20.685], [-18.721, -1.972, 20.685], [-26.2, -6.997, 20.685], [-22.12, -5.881, 20.685], [-18.041, -4.764, 20.685], [-30.279, -8.114, 20.685], [-25.52, -9.789, 20.685], [-21.44, -8.672, 20.685], [-24.5, -5.043, 20.685], [-20.42, -3.926, 20.685], [-27.9, -8.952, 20.685], [-23.82, -7.835, 20.685], [-19.74, -6.718, 20.685], [-21.1, -1.134, 20.685], [-27.22, -11.743, 20.685], [-28.58, -6.16, 20.685], [-24.84, -3.647, 22.782], [-20.76, -2.53, 22.782], [-28.24, -7.556, 22.782], [-24.16, -6.439, 22.782], [-20.08, -5.322, 22.782], [-16.001, -4.206, 22.782], [-27.56, -10.348, 22.782], [-23.48, -9.231, 22.782], [-22.46, -4.485, 22.782], [-18.381, -3.368, 22.782], [-25.86, -8.393, 22.782], [-21.78, -7.276, 22.782], [-23.14, -1.693, 22.782], [-29.939, -9.51, 22.782], [-25.18, -11.185, 22.782], [-26.54, -5.601, 22.782]]}, "structure_relaxed_by_DFT": {"cell_angstrom": [[-5.439, 4.467, 0.0], [-10.879, -8.934, 0.0], [0.0, 0.0, 28.282]], "elements": ["O", "O", "O", "O", "O", "O", "O", "O", "Ru", "Ru", "Ru", "Ru", "Ru", "Ru", "Ru", "Ru", "O", "O", "O", "O", "O", "O", "O", "O", "O", "O", "O", "O", "O", "O", "O", "O", "Ru", "Ru", "Ru", "Ru", "Ru", "Ru", "Ru", "Ru", "O", "O", "O", "O", "O", "O", "O", "O", "O", "O", "O", "O", "O", "O", "O", "O", "Ru", "Ru", "Ru", "Ru", "Ru", "Ru", "Ru", "Ru", "O", "O", "O", "O", "O", "O", "O", "O", "O", "O", "O", "O", "O", "O", "O", "O", "Ru", "Ru", "Ru", "Ru", "Ru", "Ru", "Ru", "Ru", "O", "O", "O", "O", "O", "O", "O", "O", "Pd", "Pd", "Pd", "Pd", "Pd", "Pd", "Pd", "Pd", "Cu", "Cu", "Cu", "Cu", "Cu", "Cu", "Cu", "Cu", "Pd", "Pd", "Pd", "Pd", "Pd", "Pd", "Pd", "Pd", "Cu", "Cu", "Cu", "Cu", "Cu", "Cu", "Cu", "Cu", "Pd", "Pd", "Pd", "Pd", "Pd", "Pd", "Pd", "Pd", "Cu", "Cu", "Cu", "Cu", "Cu", "Cu", "Cu", "Cu", "Pd", "Pd", "Pd", "Pd", "Pd", "Pd", "Pd", "Pd", "Cu", "Cu", "Cu", "Cu", "Cu", "Cu", "Cu", "Cu"], "positions_angstrom": [[-10.154, -1.296, 5.501], [-10.154, -5.763, 5.501], [-4.715, 3.171, 5.501], [-4.715, -1.296, 5.501], [-7.435, -0.942, 5.5], [-7.435, -5.409, 5.5], [-12.875, -5.409, 5.5], [-1.996, -0.942, 5.5], [-8.929, -4.586, 6.234], [-14.368, -4.586, 6.234], [-3.49, -0.119, 6.234], [-8.929, -0.119, 6.234], [-6.209, -2.117, 6.234], [-11.649, -2.117, 6.234], [-11.649, -6.584, 6.234], [-6.209, 2.35, 6.234], [-7.848, -3.133, 6.985], [-13.288, -3.133, 6.985], [-2.409, 1.334, 6.985], [-7.848, 1.334, 6.985], [-10.568, -3.57, 6.985], [-10.568, -8.037, 6.985], [-5.129, 0.897, 6.985], [-5.129, -3.57, 6.985], [-6.439, -1.361, 7.987], [-11.878, -1.361, 7.987], [-11.878, -5.828, 7.987], [-6.439, 3.106, 7.987], [-9.158, -0.874, 7.987], [-9.158, -5.341, 7.987], [-14.598, -5.341, 7.987], [-3.719, -0.874, 7.987], [-10.75, -4.45, 8.744], [-16.19, -4.45, 8.744], [-5.311, 0.017, 8.744], [-10.75, 0.017, 8.744], [-8.031, -2.252, 8.743], [-13.47, -2.252, 8.743], [-13.47, -6.719, 8.743], [-8.031, 2.215, 8.743], [-9.632, -3.103, 9.532], [-9.632, -7.57, 9.532], [-4.193, 1.364, 9.532], [-4.193, -3.103, 9.532], [-6.912, -3.598, 9.532], [-12.352, -3.598, 9.532], [-1.473, 0.869, 9.532], [-6.912, 0.869, 9.532], [-8.187, -1.377, 10.53], [-8.194, -5.843, 10.522], [-13.635, -5.847, 10.522], [-2.745, -1.381, 10.523], [-5.466, -0.856, 10.526], [-10.908, -0.86, 10.528], [-10.92, -5.319, 10.52], [-5.465, 3.599, 10.524], [-7.085, -4.472, 11.308], [-12.54, -4.466, 11.305], [-1.633, -0.016, 11.308], [-7.08, 0.001, 11.32], [-9.803, -2.237, 11.312], [-9.812, -6.687, 11.305], [-4.361, 2.221, 11.315], [-4.362, -2.233, 11.305], [-5.975, -3.073, 12.04], [-11.421, -3.092, 12.066], [-11.423, -7.535, 12.052], [-5.966, 1.379, 12.088], [-8.697, -3.624, 12.056], [-14.165, -3.626, 12.052], [-3.246, 0.828, 12.068], [-8.682, 0.845, 12.066], [-9.984, -1.401, 13.088], [-9.995, -5.828, 13.068], [-4.546, 3.08, 13.067], [-4.539, -1.392, 13.068], [-7.26, -0.845, 13.102], [-7.268, -5.327, 13.067], [-12.739, -5.321, 13.058], [-1.794, -0.878, 13.069], [-8.886, -4.48, 13.848], [-14.36, -4.459, 13.847], [-3.418, -0.038, 13.85], [-8.907, 0.004, 13.852], [-6.187, -2.244, 13.836], [-11.615, -2.242, 13.854], [-11.633, -6.692, 13.823], [-6.141, 2.226, 13.89], [-7.719, -3.137, 14.516], [-13.188, -3.118, 14.491], [-2.267, 1.356, 14.535], [-7.774, 1.417, 14.613], [-10.481, -3.627, 14.612], [-10.486, -8.035, 14.545], [-4.95, 0.863, 14.549], [-5.034, -3.627, 14.455], [-22.87, -3.052, 16.505], [-18.694, -1.969, 16.3], [-26.214, -6.983, 16.373], [-22.102, -5.885, 16.384], [-18.017, -4.723, 16.322], [-30.022, -8.106, 16.425], [-25.376, -9.829, 16.419], [-21.328, -8.602, 16.411], [-24.466, -5.139, 16.322], [-20.51, -3.915, 16.324], [-27.72, -9.164, 16.057], [-23.791, -7.832, 16.381], [-19.715, -6.53, 16.052], [-21.067, -1.094, 16.243], [-27.054, -11.752, 16.3], [-28.465, -6.003, 16.375], [-24.81, -3.61, 18.439], [-20.739, -2.517, 18.442], [-28.169, -7.578, 18.448], [-24.136, -6.426, 18.483], [-20.039, -5.312, 18.401], [-15.93, -4.188, 18.443], [-27.507, -10.349, 18.391], [-23.42, -9.201, 18.505], [-22.422, -4.487, 18.516], [-18.335, -3.353, 18.467], [-25.8, -8.394, 18.486], [-21.747, -7.247, 18.518], [-23.098, -1.614, 18.504], [-29.886, -9.545, 18.467], [-25.108, -11.188, 18.524], [-26.493, -5.586, 18.473], [-22.797, -3.088, 20.601], [-18.717, -1.971, 20.601], [-26.196, -6.996, 20.601], [-22.117, -5.879, 20.601], [-18.037, -4.763, 20.601], [-30.276, -8.113, 20.601], [-25.516, -9.788, 20.601], [-21.437, -8.671, 20.601], [-24.496, -5.042, 20.601], [-20.417, -3.925, 20.601], [-27.896, -8.95, 20.601], [-23.816, -7.834, 20.601], [-19.737, -6.717, 20.601], [-21.097, -1.133, 20.601], [-27.216, -11.742, 20.601], [-28.576, -6.158, 20.601], [-24.836, -3.646, 22.699], [-20.757, -2.529, 22.699], [-28.236, -7.554, 22.699], [-24.156, -6.438, 22.699], [-20.077, -5.321, 22.699], [-15.997, -4.204, 22.699], [-27.556, -10.346, 22.699], [-23.476, -9.23, 22.699], [-22.457, -4.483, 22.699], [-18.377, -3.367, 22.699], [-25.856, -8.392, 22.699], [-21.777, -7.275, 22.699], [-23.137, -1.692, 22.699], [-29.936, -9.509, 22.699], [-25.176, -11.184, 22.699], [-26.536, -5.6, 22.699]]}, "run_times": ["search of a film's placings with PET-MAD (160 atoms): 151 s on 16 vCPUs (AMD EPYC).", "r²SCAN+rVV10 relaxation of a slab, 5 runs (64 to 160 atoms): 65 to 618 s each on 16 vCPUs (AMD EPYC, Intel Xeon)."]}